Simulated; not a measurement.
{"formula": "BaSr12Ag6", "space_group": "Im-3", "property": "Bader charges", "method": {"name": "r²SCAN, with Bader's analysis of the density", "program": "our DFT code", "known_error": "In our tests on over 100 crystals, our DFT code's and VASP's mean charges of an element differed by 0.01 e in the median, and by about 0.3 e at most, in perchlorates, where our DFT code's match a calculation with all the electrons."}, "notes": ["A Bader charge is not an oxidation state: in a salt it's usually smaller, and in an alloy it also counts how the atoms share the space.", "Our own script averages the atoms' charges, and gives any maximum of the density on a bond between two like atoms of a non-metal or metalloid to those atoms."], "caution": "Some of these results are doubtful; see the notes after them.", "structure": {"cell": {"a": 11.685}, "sites": [["Ba", "2a", 0, 0, 0], ["Sr", "24g", 0, 0.1825, 0.3127], ["Ag", "12e", 0.1187, 0, 0.5]], "relaxed_in": "r²SCAN", "starting_structure": "a calculated one from the Alexandria database"}, "values": {"mean_charges_e": null}, "ground_state": {"method": "r²SCAN", "program": "our DFT code", "energy_above_hull_meV_per_atom": 39, "magnetic_order": "ferrimagnetic"}, "notes_on_the_results": {"notes": ["A run for this analysis departs from the ground state's: a moment differs by 0.35 μB. So one of the two isn't converged, or they are in different states. For that reason its figures, which follow, don't count as the crystal's values.", "Bader charges, in e, as each element's mean: Ba −1.86, Sr +1.00 and Ag −1.68.", "The atoms' regions have mean volumes, in Å³, of: Ba 103.4, Sr 32.9 and Ag 50.0.", "The remaining notes are on the crystal's structure and ground state.", "DFT often gives a metal weak moments that the real one lacks, so this one's may not be real."]}, "run_times": {"this_property": ["Our DFT code, r²SCAN single point with Bader charges, 2 runs (19 atoms, 5×5×5 k-mesh, spin-polarised): 94 s to 2.2 min each on 16 vCPUs (Intel Xeon)."]}}